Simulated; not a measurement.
{"material": "Li", "structure_type": "space group Im-3m", "space_group": "Im-3m (229)", "method": "Plane-wave PAW DFT, on a perfect, fully ordered crystal. r²SCAN, PBEsol and RPBE each relaxed it at 0 K within its space group, and searched its primitive cell for a lower electronic or magnetic state. Each keeps its own lattice. The main method is r²SCAN, whose lattice and moments any further method takes, with no such search. Spin–orbit coupling is left out unless it's named. Each film or square line is a flawless single crystal at 295 K, with the bulk's bands, and with walls that are assumed to scatter every electron diffusely. Grain boundaries, liners, surface states and confinement are left out, so the narrowest widths only show that model's limit. It's solved in the relaxation-time approximation, in which each state takes the transport time of the nearest patch of the Fermi surface in the bulk's full Boltzmann solution for scattering by phonons. A mean is over 192 evenly spread orientations, as for long grains in series.", "lab_check": "This model passed its lab check on elemental metals' films. With diffuse faces the main method differed from 16 measured rises in resistivity of thin single-crystal films, of 6 elemental metals and nearly all from one laboratory, by 39% on average (12 too low), where our limit for passing is 50%, and gave about half of the one magnet's. It differed from 12 less certain values by a factor of 1.5 on average. An earlier study of this model missed a stricter limit on more films. Lines are unchecked. No compound has a firm check.", "conventional_cell_by_method": {"r²SCAN": {"a_A": 3.479}, "PBEsol": {"a_A": 3.4337}, "RPBE": {"a_A": 3.4803}}, "primitive_cell_in_r²SCAN": {"vectors_A": [[-1.7395, 1.7395, 1.7395], [1.7395, -1.7395, 1.7395], [1.7395, 1.7395, -1.7395]], "fractional_sites": [["Li", 0.0, 0.0, 0.0]]}, "largest_difference_from_a_fuller_solution_on_the_Cartesian_axes_at_5_to_20_nm_percent": {"r²SCAN": 0.7, "PBEsol": 0.7, "RPBE": 0.7}, "widths_nm": [2, 3, 4, 5, 7, 10, 15, 20, 30, 50], "mean_resistivity_uohm_cm": {"r²SCAN": {"bulk": 9.87, "film": [33.0, 26.4, 22.8, 20.5, 17.8, 15.5, 13.7, 12.7, 11.7, 11.0], "line": [59.4, 43.6, 35.6, 30.7, 25.0, 20.6, 17.1, 15.3, 13.5, 12.0]}, "PBEsol": {"bulk": 11.0, "film": [34.4, 27.7, 24.0, 21.7, 18.9, 16.7, 14.8, 13.9, 12.9, 12.1], "line": [60.0, 44.5, 36.6, 31.7, 26.1, 21.7, 18.2, 16.4, 14.6, 13.1]}, "RPBE": {"bulk": 10.3, "film": [33.4, 26.7, 23.1, 20.8, 18.0, 15.8, 14.0, 13.1, 12.1, 11.3], "line": [59.6, 43.9, 35.9, 31.0, 25.3, 20.9, 17.4, 15.6, 13.8, 12.3]}}, "least_and_most_of_the_orientations_tried_in_r²SCAN_uohm_cm": {"film": {"5 nm": [17.0, 23.8], "10 nm": [13.3, 17.6], "20 nm": [11.5, 13.9]}, "line": {"5 nm": [24.6, 33.1], "10 nm": [16.8, 21.8], "20 nm": [13.1, 16.1]}}, "by_top_face_in_r²SCAN_uohm_cm": {"(001), with the current along [100]": {"film": {"5 nm": 17.2, "10 nm": 13.3, "20 nm": 11.5}, "line": {"5 nm": 24.6, "10 nm": 16.8, "20 nm": 13.1}}, "(001), with the current at right angles to [100]": {"film": {"5 nm": 17.2, "10 nm": 13.3, "20 nm": 11.5}, "line": {"5 nm": 24.6, "10 nm": 16.8, "20 nm": 13.1}}, "(110), with the current along [1-11]": {"film": {"5 nm": 21.3, "10 nm": 16.2, "20 nm": 13.1}, "line": {"5 nm": 32.0, "10 nm": 21.8, "20 nm": 16.1}}, "(110), with the current at right angles to [1-11]": {"film": {"5 nm": 18.9, "10 nm": 14.7, "20 nm": 12.3}, "line": {"5 nm": 31.0, "10 nm": 21.0, "20 nm": 15.5}}, "(111), with the current along [10-1]": {"film": {"5 nm": 23.5, "10 nm": 17.1, "20 nm": 13.5}, "line": {"5 nm": 33.1, "10 nm": 21.7, "20 nm": 15.8}}, "(111), with the current at right angles to [10-1]": {"film": {"5 nm": 23.5, "10 nm": 17.1, "20 nm": 13.5}, "line": {"5 nm": 31.0, "10 nm": 21.0, "20 nm": 15.5}}}, "mean_resistivity_of_a_10_nm_line": {"range_across_methods_as_percent_of_their_mean": 5.1, "over_copper's_in_the_same_functional": {"r²SCAN": 2.54, "PBEsol": 2.7, "RPBE": 2.4}}, "mean_resistivity_of_a_5_nm_line": {"range_across_methods_as_percent_of_their_mean": 3.2, "over_copper's_in_the_same_functional": {"r²SCAN": 2.12, "PBEsol": 2.21, "RPBE": 2.01}}, "run_times": ["r²SCAN relaxation of the crystal, with a search for lower electronic states, in the DFT code (1 atoms): 36 s on 16 vCPUs (Intel Xeon).", "PBEsol relaxation of the crystal, with a search for lower electronic states, in the DFT code (1 atoms): 22 s on 32 vCPUs (Intel Xeon).", "RPBE relaxation of the crystal, with a search for lower electronic states, in the DFT code (1 atoms): 11 s on 32 vCPUs (Intel Xeon).", "r²SCAN phonons and phonon-limited resistivity, in the DFT code (1 atoms): 112 s on 32 vCPUs (Intel Xeon).", "PBEsol phonons and phonon-limited resistivity, in the DFT code (1 atoms): 122 s on 32 vCPUs (AMD EPYC).", "RPBE phonons and phonon-limited resistivity, in the DFT code (1 atoms): 42 s on 32 vCPUs (AMD EPYC)."]}